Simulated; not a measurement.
{"formula": "RbHgCl3", "space_group": "C2/m", "property": "electric field gradients and quadrupole couplings", "method": {"name": "r²SCAN+rVV10", "program": "dft", "known_error": "These runs use's own PAW data, which differ from the ground state's."}, "notes": ["The gradients are for atoms at rest. Vzz is the tensor's principal value of largest size. A coupling is the size of eQVzz/h, for the isotope's tabulated quadrupole moment Q (Stone, IAEA, INDC(NDS)-0833, 2021). A site's number counts its element's sites in the structure's order.", "Spin–orbit coupling is left out, which can move the gradients at and beside Hg. In our tests it moved some heavy elements' by next to nothing, and Bi's in Bi₂Se₃ by over half.", "We haven't compared a gradient at Hg with measurement, so the known error doesn't cover it.", "The remaining notes are on the crystal's structure and ground state.", "The gap of a halide in r²SCAN+rVV10 is typically 25 to 35% too narrow, by our tests."], "caution": "Some of these results are doubtful; see the notes after them.", "structure": {"cell": {"a": 13.441, "b": 9.966, "c": 4.541, "beta": 92.19}, "sites": [["Rb", "4i", 0.2244, 0, 0.2305], ["Hg", "4g", 0, 0.3032, 0], ["Cl", "4i", 0.3965, 0, 0.7455], ["Cl", "8j", 0.1322, 0.2061, 0.7184]], "relaxed_in": "r²SCAN+rVV10", "starting_structure": "a calculated one from the Alexandria database"}, "values": {"sites": {"Rb": {"Vzz_1e21_V_per_m2": -1.49, "asymmetry": 0.78, "isotope": "87Rb", "quadrupole_coupling_size_MHz": 4.82, "highest_NQR_line_MHz": 2.64}, "Hg": {"Vzz_1e21_V_per_m2": -25.8, "asymmetry": 0.98, "isotope": "201Hg", "quadrupole_coupling_size_MHz": 242, "highest_NQR_line_MHz": 139}, "Cl1": {"Vzz_1e21_V_per_m2": -9.57, "asymmetry": 0.45, "isotope": "35Cl", "quadrupole_coupling_size_MHz": 18.9, "highest_NQR_line_MHz": 9.77}, "Cl2": {"Vzz_1e21_V_per_m2": 18.0, "asymmetry": 0.04, "isotope": "35Cl", "quadrupole_coupling_size_MHz": 35.5, "highest_NQR_line_MHz": 17.7}}}, "ground_state": {"method": "r²SCAN+rVV10", "program": "dft", "energy_above_hull_meV_per_atom": 43, "magnetic_order": "none"}, "notes_on_the_results": {"notes": ["Where the asymmetry is near 1, Vzz's sign and axis say little.", "The remaining notes are on the crystal's structure and ground state.", "The crystal lies 43 meV per atom above another structure of this formula, one built by analogy with a form of RbCdCl₃, in space group Pnma."]}, "run_times": {"this_property": ["r²SCAN+rVV10 single point with electric field gradients (10 atoms, 120 k-points): 10 s on 4 vCPUs (Intel Xeon)."]}}